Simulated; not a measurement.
{"title": "On LaF₃(0001), one La atom takes 1 NH₃", "sort": "ligand addition", "process": "A model of a step in thermal atomic layer etching. Materials and reagents are varied systematically, so this pair needn't be a known or workable etch.", "surface": "LaF₃(0001). The reacting atom is one of the top La atoms, chosen for its low coordination. It starts with 9 F as neighbours, of which no F is terminal.", "notation": "Each energy is that of its equation's right side less the left, so it's negative where energy is released. What isn't in square brackets is a gas.", "series": [{"series": "On fluorides and fluorinated surfaces, a metal atom takes 1 NH₃", "what_changes": "the surface", "here": "LaF₃(0001)"}, {"series": "On LaF₃(0001), one La atom takes 1 of a neutral base", "what_changes": "the ligand", "here": "NH₃"}, {"series": "On LaF₃(0001), one La atom takes one NH₃ after another", "what_changes": "their number", "here": 1}], "method": {"slab": "The slab was cut from the crystal, at r²SCAN+rVV10's lattice, as a stoichiometric and nonpolar one whose ending the learned potential PET-MAD chose. Both its sides were relaxed in r²SCAN+rVV10 before its lowest atoms were held. For this record DFT relaxed all but the 24 held atoms of the slab's 108 (La₂₇F₈₁), in a periodic cell of 12.39 by 12.39 Å at 60° (1.33 nm²) that is 30 Å high.", "dft": "Plane-wave PAW DFT in our DFT code, with a cutoff of 570 eV (around which the plane waves fade out), the Γ point alone, Gaussian smearing of 0.02 eV and a dipole correction. Each gas is one molecule in a box, at the same cutoff. Structures were converged on r²SCAN+rVV10's own forces, to 0.03 eV/Å unless a doubt says otherwise, by our optimiser, in which a learned potential only chooses the next point. Each energy is then a single point with a search for lower electronic states, magnetic ones included. The values in HSE06-D3(BJ), rev-vdW-DF2, RPBE and ωB97M-V are such single points on r²SCAN+rVV10's structures, and not those methods' own minima or saddles. RPBE has no dispersion term, so can put a state that dispersion binds, as it does a large adsorbed molecule, far too high.", "search": "Each changed surface was searched with the potential PET-MAD-S 1.6, learned from r²SCAN without spin, with D3(BJ) added, in 144 to 480 relaxations from random starts, short hot dynamics, ligands placed anew and hops of anions. Only forms in which every ligand is whole and bonded to the reacting atom, and no other metal atom has moved by over 1.6 Å, were counted. Those counts include a deeper search, from new starts and with more moves of anions, for the surface without its La atom and 3 F. The vacancy was also searched without the limit on moves, which gained 0.1 eV at most. Molecules' shapes and spins were searched with the learned potential OrbMol-v2. DFT relaxed the lowest one or few of each, and its own lowest is given. A lower form may exist.", "crystal": "The bulk crystal is LaF₃ in the space group P-3c1, relaxed in r²SCAN+rVV10, with a 4×4×3 mesh of k-points."}, "known_errors": ["This sort of step hasn't been checked against measurements on surfaces.", "A search with twice the effort and another seed led DFT to a form of one of the changed surfaces over 0.1 eV lower in 11 of 46 repeated cases (by up to 1.33 eV). Those repeats were made without any deeper search. On halides, slabs with 1.5 to 2.1 times the atoms changed 12 cases' energies by 0.076 eV on average (2.1% of their mean size), and by at most 0.22. VASP, on the same structures and where it found the same total moments, changed 26 cases' energies by 0.035 eV on average (1.3% of their mean size), and by at most 0.18. A finer k-mesh changed 24 cases' energies by 0.007 eV on average (0.2% of their mean size), and by at most 0.08.", "With two or more ligands on the atom, one search alone can miss a far lower form. ", "Molecules and crystals passed our check of the changes between like cases, against measured or tabulated enthalpies, which include the vibrations that these energies lack. r²SCAN+rVV10's mean errors, with their shares of the enthalpies' mean size, were 0.17 eV (5%) for 19 sublimations of halides, 0.10 eV (9%) for 13 gaseous dimers and adducts, 0.31 eV (33%) for 9 gas reactions that each exchange two to four F for Cl (half of it from InF₃ alone) and 0.33 eV (35%) for 4 reactions that form gaseous acetylacetonates. In the first two groups its values mostly lie above the enthalpies. On r²SCAN+rVV10's structures the four shares were 4, 8, 50 and 52% in HSE06-D3(BJ); 11, 10, 39 and 46% in rev-vdW-DF2; 43, 42, 41 and 53% in RPBE; 4, 5, 35 and 24% in ωB97M-V.", "Energies are electronic ones, extrapolated to no smearing, with no zero-point, thermal or entropy terms and no spin–orbit coupling. They hold for this slab and coverage, and the slab's size wasn't varied for this case.", "These are differences between minima. No barrier was calculated, nor any decomposition of the ligands, and each gas is the one written molecule, though some would condense or form larger ones."], "values": [{"quantity": "energy to take up the last ligand", "definition": "[the starting surface] + NH₃ → [the surface with 1 NH₃ on its La atom]", "eV": {"r²SCAN+rVV10": -0.94, "HSE06-D3(BJ)": -0.91, "rev-vdW-DF2": -0.84, "RPBE": -0.44, "ωB97M-V": -0.93}, "agreement": "The 4 methods with dispersion agree on the sign, and span 0.10 eV, or 11% of r²SCAN+rVV10's value. RPBE, without dispersion, has the same sign as r²SCAN+rVV10."}, {"quantity": "energy for the atom to leave with its ligands", "definition": "[the surface with 1 NH₃ on its La atom] → [the surface without its La atom and 3 F] + LaF₃(NH₃)", "eV": {"r²SCAN+rVV10": 6.29, "HSE06-D3(BJ)": 5.83, "rev-vdW-DF2": 5.26, "RPBE": 2.76, "ωB97M-V": 6.46}, "agreement": "The 4 methods with dispersion agree on the sign, and span 1.20 eV, or 19% of r²SCAN+rVV10's value. RPBE, without dispersion, has the same sign as r²SCAN+rVV10."}, {"quantity": "energy for the atom to leave as its plain halide", "definition": "[the starting surface] → [the surface without its La atom and 3 F] + LaF₃", "eV": {"r²SCAN+rVV10": 6.3, "HSE06-D3(BJ)": 5.88, "rev-vdW-DF2": 5.32, "RPBE": 3.04, "ωB97M-V": 6.5}, "agreement": "The 4 methods with dispersion agree on the sign, and span 1.18 eV, or 19% of r²SCAN+rVV10's value. RPBE, without dispersion, has the same sign as r²SCAN+rVV10."}, {"quantity": "energy of the whole removal from this site", "definition": "[the starting surface] + NH₃ → [the surface without its La atom and 3 F] + LaF₃(NH₃)", "eV": {"r²SCAN+rVV10": 5.35, "HSE06-D3(BJ)": 4.92, "rev-vdW-DF2": 4.42, "RPBE": 2.32, "ωB97M-V": 5.53}, "agreement": "The 4 methods with dispersion agree on the sign, and span 1.11 eV, or 21% of r²SCAN+rVV10's value. RPBE, without dispersion, has the same sign as r²SCAN+rVV10."}, {"quantity": "energy of the whole removal from the bulk crystal", "definition": "[one La atom's share of the bulk crystal] + NH₃ → LaF₃(NH₃)", "eV": {"r²SCAN+rVV10": 3.62, "HSE06-D3(BJ)": 3.46, "rev-vdW-DF2": 3.02, "RPBE": 1.65, "ωB97M-V": 3.76}, "agreement": "The 4 methods with dispersion agree on the sign, and span 0.74 eV, or 20% of r²SCAN+rVV10's value. RPBE, without dispersion, has the same sign as r²SCAN+rVV10."}], "states": {"about": "All of these are r²SCAN+rVV10's, unless a key names another method. An atom's number is its place in the cell, and a bonded neighbour is any atom within about 1.3 times the sum of the covalent radii. A slab's gap and edges are those of the whole thin slab at its k-points, surface states and underside included, so they aren't the material's own. Where a molecule has no bound empty level, its LUMO is a state of its box. The dipole is the whole cell's, and is positive where its positive end is on top. Numbers differ from state to state. Positions are those of the reacting atom, its ligands and their bonded neighbours, or of the atoms around a vacancy, with the vacuum along +z.", "each": [{"state": "the starting surface", "formula": "La₂₇F₈₁", "bonded_neighbours_Å": {"La27": "9 F at 2.37 to 2.97"}, "bonds_that_tie_it_to_the_surface_Å": {"La27": [2.37, 2.41, 2.42, 2.43, 2.48, 2.49, 2.51, 2.59, 2.97]}, "bader_charges_e": {"La27": 2.39}, "gap_eV": {"r²SCAN+rVV10": 6.93, "HSE06-D3(BJ)": 9.03}, "band_edges_from_the_vacuum_eV": {"r²SCAN+rVV10": {"highest_filled": -8.97, "lowest_empty": -2.04}, "HSE06-D3(BJ)": {"highest_filled": -10.04, "lowest_empty": -1.01}}, "dipole_e_Å": 0.01, "positions_Å": "La27 4.07 2.27 14.47; F65 6.55 1.16 13.26; F75 4.26 2.13 12.07; F83 3.93 4.47 13.26; F84 1.91 1.52 13.26; F85 4.13 0.00 13.67; F86 2.06 3.58 15.10; F87 6.19 3.58 14.66; F98 5.65 0.96 15.67; F99 2.54 0.83 15.67"}, {"state": "the surface with 1 NH₃ on its La atom", "formula": "La₂₇NH₃F₈₁", "bonded_neighbours_Å": {"La27": "9 F at 2.41 to 2.85, N109 2.65"}, "bonds_that_tie_it_to_the_surface_Å": {"La27": [2.41, 2.44, 2.45, 2.49, 2.51, 2.51, 2.54, 2.72, 2.85]}, "ligands'_bonds_to_metal_atoms_Å": ["NH₃: N109–La27 2.65"], "rise_from_its_starting_place_Å": 0.06, "bader_charges_e": {"La27": 2.38, "N109": -1.13, "sum over the ligands": 0.07}, "gap_eV": {"r²SCAN+rVV10": 6.18, "HSE06-D3(BJ)": 7.82}, "band_edges_from_the_vacuum_eV": {"r²SCAN+rVV10": {"highest_filled": -7.8, "lowest_empty": -1.62}, "HSE06-D3(BJ)": {"highest_filled": -8.63, "lowest_empty": -0.81}}, "dipole_e_Å": 0.32, "positions_Å": "La27 4.11 2.26 14.53; F65 6.48 1.29 13.27; F75 4.19 2.11 12.04; F83 4.07 4.49 13.31; F84 1.85 1.42 13.27; F85 4.12 0.00 13.70; F86 2.04 3.61 15.00; F87 6.21 3.60 14.85; F98 5.71 0.86 15.71; F99 2.51 0.82 15.71; N109 4.13 2.94 17.09; H110 3.31 2.58 17.56; H111 4.13 3.95 17.17; H112 4.94 2.57 17.56"}, {"state": "NH₃", "formula": "NH₃", "bader_charges_e": {"N1": -1.05}}, {"state": "the surface without its La atom and 3 F", "formula": "La₂₆F₇₈", "other_starts_relaxed_by_dft_lie_higher_by_eV": [0.05, 0.15], "bonded_neighbours_Å": {"F82": "La15 2.37, La26 2.47, La14 2.67", "F73": "La25 2.37, La26 2.58, La24 2.66", "F81": "La5 2.45, La24 2.46, La22 2.61", "F94": "La7 2.43, La19 2.55, La25 2.61", "F84": "La19 2.33, La22 2.37", "F83": "La7 2.31, La14 2.42", "F95": "La14 2.32, La15 2.37", "La15": "8 F at 2.37 to 2.96"}, "gap_eV": {"r²SCAN+rVV10": 6.39, "HSE06-D3(BJ)": 8.53}, "dipole_e_Å": 0.2, "positions_Å": "La15 0.14 2.26 14.46; F73 4.30 2.24 11.92; F81 4.04 4.77 13.41; F82 2.01 1.29 13.35; F83 4.10 -0.75 15.29; F84 -5.83 3.83 15.07; F94 6.53 1.07 13.49; F95 1.17 0.60 15.81"}, {"state": "LaF₃(NH₃)", "formula": "LaNH₃F₃", "bonded_neighbours_Å": {"La1": "F2 2.14, F4 2.14, F3 2.14, N5 2.67"}, "bader_charges_e": {"La1": 2.23, "F2": -0.77, "F3": -0.77, "F4": -0.77, "N5": -1.12}, "homo_lumo_gap_eV": {"r²SCAN+rVV10": 6.76, "HSE06-D3(BJ)": 7.62}, "positions_Å": "La1 8.14 8.04 8.45; F2 6.47 6.93 7.70; F3 8.75 9.83 7.44; F4 9.45 7.14 9.88; N5 9.59 6.78 6.60; H6 10.34 6.25 7.02; H7 10.01 7.45 5.96; H8 9.03 6.14 6.05"}, {"state": "LaF₃", "formula": "LaF₃", "bonded_neighbours_Å": {"La1": "F2 2.10, F3 2.10, F4 2.10"}, "bader_charges_e": {"La1": 2.24, "F4": -0.75}}]}, "run_times": ["r²SCAN+rVV10 relaxation in our DFT code, with the learned potential PET-MAD choosing the steps, 8 runs (104 to 112 atoms): 36 to 80 s each on 16 vCPUs (AMD EPYC).", "r²SCAN+rVV10 single point in our DFT code, with a search for lower electronic states, 8 runs (104 to 112 atoms): 54 to 126 s each on 16 vCPUs (AMD EPYC, Intel Xeon).", "search for low forms with the learned potential PET-MAD and D3(BJ), 5 runs (104 to 112 atoms): 1,548 to 3,701 s each on 16 vCPUs (AMD EPYC, Intel Xeon).", "search for low forms with the learned potential PET-MAD and D3(BJ) (108 atoms): 1,878 s on 32 vCPUs (AMD EPYC).", "rev-vdW-DF2 single point in our DFT code, with a search for lower electronic states, 4 runs (104 to 112 atoms): 42 to 76 s each on 16 vCPUs (AMD EPYC).", "RPBE single point in our DFT code, with a search for lower electronic states, 4 runs (104 to 112 atoms): 34 to 172 s each on 16 vCPUs (AMD EPYC, Intel Xeon).", "HSE06-D3(BJ) single point in our DFT code, with a search for lower electronic states, 2 runs (104 to 108 atoms): 15 to 16 s each on one H100.", "ωB97M-V single point in our DFT code, with a search for lower electronic states, 3 runs (104 to 108 atoms): 33 to 36 s each on one H200.", "HSE06-D3(BJ) single point in our DFT code, with a search for lower electronic states (112 atoms): 369 s on 16 vCPUs (AMD EPYC).", "ωB97M-V single point in our DFT code, with a search for lower electronic states (112 atoms): 1,568 s on 16 vCPUs (AMD EPYC).", "search for a molecule's low forms with the learned potential OrbMol-v2, 3 runs (4 to 8 atoms): 16 to 17 s each on 8 vCPUs (AMD EPYC).", "r²SCAN+rVV10 relaxation of a molecule in our DFT code, with the learned potential OrbMol-v2 choosing the steps, 3 runs (4 to 8 atoms): 15 to 38 s each on 16 vCPUs (AMD EPYC, Intel Xeon).", "r²SCAN+rVV10 single point of a molecule in our DFT code, with a search for lower electronic states, 3 runs (4 to 8 atoms): 30 to 145 s each on 8 vCPUs (AMD EPYC, Intel Xeon).", "rev-vdW-DF2 single point of a molecule in our DFT code, with a search for lower electronic states, 3 runs (4 to 8 atoms): 22 to 79 s each on 8 vCPUs (AMD EPYC, Intel Xeon).", "RPBE single point of a molecule in our DFT code, with a search for lower electronic states, 3 runs (4 to 8 atoms): 12 to 48 s each on 8 vCPUs (AMD EPYC, Intel Xeon).", "HSE06-D3(BJ) single point of a molecule in our DFT code, with a search for lower electronic states, 2 runs (4 atoms): 23 to 27 s each on 8 vCPUs (AMD EPYC).", "ωB97M-V single point of a molecule in our DFT code, with a search for lower electronic states, 2 runs (4 atoms): 68 to 84 s each on 8 vCPUs (AMD EPYC).", "HSE06-D3(BJ) single point of a molecule in our DFT code, with a search for lower electronic states (8 atoms): 104 s on 16 vCPUs (Intel Xeon).", "ωB97M-V single point of a molecule in our DFT code, with a search for lower electronic states (8 atoms): 116 s on 16 vCPUs (AMD EPYC).", "HSE06-D3(BJ) single point in our DFT code, with a search for lower electronic states (104 atoms): 16 s on one H200.", "r²SCAN+rVV10 single point of the bulk crystal in our DFT code, with a search for lower electronic states (24 atoms): 11 s on 16 vCPUs (AMD EPYC).", "rev-vdW-DF2 single point of the bulk crystal in our DFT code, with a search for lower electronic states (24 atoms): 9 s on 16 vCPUs (AMD EPYC).", "RPBE single point of the bulk crystal in our DFT code, with a search for lower electronic states (24 atoms): 9 s on 16 vCPUs (AMD EPYC).", "HSE06-D3(BJ) single point of the bulk crystal in our DFT code, with a search for lower electronic states (24 atoms): 364 s on 16 vCPUs (AMD EPYC).", "ωB97M-V single point of the bulk crystal in our DFT code, with a search for lower electronic states (24 atoms): 36 s on one H200."]}